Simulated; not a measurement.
{"formula": "BeSiP2", "space_group": "I-42d", "property": "Seebeck coefficient against doping and temperature", "of": {"carriers": "holes"}, "method": {"name": "Boltzmann equation at a constant relaxation time, on r²SCAN's bands with spin–orbit coupling", "program": "The DFT code and BoltzTraP2 26.3.1"}, "notes": ["BoltzTraP2 interpolated the bands from 369 k-points that symmetry leaves distinct, and misses further points near the edges by about 2 meV.", "Each mass is that of one parabolic band with as many holes and the same conductivity or Seebeck coefficient.", "The values without an axis are for grains of all orientations side by side.", "While one sign of carrier conducts, the coefficient depends on how the relaxation time changes with energy, and not on its length. The second set of values has scattering in proportion to the density of states, which in doped crystals missed measurements by more, nearly always falling short, and sometimes had the wrong sign.", "The highest power factor is sought among the dopings of 10¹⁷ to 10²¹ per cm³ that give the coefficient the carriers' own sign, and leave the Fermi level within 0.5 eV of the gap.", "Doping only moves the Fermi level in the static crystal's bands, which is crude at 10²¹ per cm³. Phonon drag and polarons are left out, and whether the crystal can be so doped or so heated isn't calculated.", "The remaining notes are on the crystal's structure and ground state.", "The gap in r²SCAN is typically 20 to 30% too narrow, by our tests."], "caution": "Some of these results are doubtful; see the notes after them.", "structure": {"cell": {"a": 5.117, "c": 10.201}, "sites": [["Be", "4a", 0, 0, 0], ["Si", "4b", 0, 0, 0.5], ["P", "8d", 0.2367, 0.25, 0.125]], "relaxed_in": "r²SCAN", "starting_structure": "a calculated one from the Alexandria database"}, "values": {"net_doping_per_cm3": [1e+18, 1e+19, 1e+20, 1e+21], "seebeck_coefficient_microvolt_per_K": {"300 K": [543, 348, 170, 47], "600 K": [642, 444, 252, 90], "900 K": [695, 497, 302, 126]}, "seebeck_coefficient_with_scattering_by_density_of_states_microvolt_per_K": {"300 K": [458, 268, 119, 27], "600 K": [578, 381, 197, 57], "900 K": [636, 440, 248, 85]}, "seebeck_coefficient_by_axis_microvolt_per_K": {"a": {"300 K": [544, 348, 170, 47], "600 K": [642, 444, 252, 90], "900 K": [695, 497, 302, 126]}, "c": {"300 K": [543, 348, 170, 47], "600 K": [642, 444, 251, 90], "900 K": [694, 497, 301, 126]}}, "conductivity_over_relaxation_time_1e18_per_ohm_m_s": {"300 K": [0.058, 0.58, 5.9, 58], "600 K": [0.059, 0.59, 5.9, 56], "900 K": [0.058, 0.57, 5.7, 55]}, "conductivity_over_relaxation_time_by_axis_1e18_per_ohm_m_s": {"a": {"300 K": [0.059, 0.59, 5.9, 58], "600 K": [0.059, 0.59, 5.9, 56], "900 K": [0.058, 0.58, 5.7, 55]}, "c": {"300 K": [0.058, 0.58, 5.9, 57], "600 K": [0.058, 0.58, 5.8, 56], "900 K": [0.057, 0.57, 5.7, 54]}}, "undoped_seebeck_coefficient_microvolt_per_K": {"900 K": -61}, "undoped_seebeck_coefficient_with_scattering_by_density_of_states_microvolt_per_K": {"900 K": -290}, "undoped_seebeck_coefficient_by_axis_microvolt_per_K": {"a": {"900 K": -56}, "c": {"900 K": -70}}, "undoped_conductivity_over_relaxation_time_1e18_per_ohm_m_s": {"900 K": 0.0021}, "undoped_conductivity_over_relaxation_time_by_axis_1e18_per_ohm_m_s": {"a": {"900 K": 0.0021}, "c": {"900 K": 0.0021}}, "undoped_carriers_of_each_sign_per_cm3": {"900 K": 1.7e+16}, "fermi_level_below_the_valence_band_top_eV": {"300 K": [-0.09, -0.02, 0.05, 0.24], "600 K": [-0.24, -0.12, 0.01, 0.23], "900 K": [-0.42, -0.24, -0.05, 0.21]}, "conductivity_mass_in_electron_masses": {"300 K": [0.48, 0.48, 0.48, 0.49], "600 K": [0.48, 0.48, 0.48, 0.5], "900 K": [0.49, 0.49, 0.49, 0.51]}, "seebeck_mass_in_electron_masses": {"300 K": [1.5, 1.5, 1.6, 1.6], "600 K": [1.6, 1.6, 1.6, 1.6], "900 K": [1.6, 1.6, 1.6, 1.6]}, "highest_power_factor_over_relaxation_time_1e10_W_per_m_K2_s": {"300 K": 18, "600 K": 50, "900 K": 87}, "doping_at_that_power_factor_per_cm3": {"300 K": 2e+20, "600 K": 5e+20, "900 K": 8e+20}, "seebeck_coefficient_at_that_power_factor_microvolt_per_K": {"300 K": 118, "600 K": 136, "900 K": 141}, "gap_of_these_bands_eV": 1.45}, "ground_state": {"method": "r²SCAN", "program": "dft", "energy_above_hull_meV_per_atom": 0, "magnetic_order": "none"}, "notes_on_the_results": {"notes": ["The bands have a gap of 1.45 eV, against a gap of 1.46 eV without spin–orbit coupling.", "Within 0.3 eV of their top, the valence bands have maxima at Γ (one valley, shared by 2 bands) and at Γ (one valley, 0.06 eV lower).", "The undoped values hang on the gap, and the coefficient above all on the assumption that electrons and holes have the same relaxation time. At 900 K they hold only for a perfect crystal, since a real one's defects can outnumber so few carriers. At 300 and 600 K the gap is too wide for the sums to give them."], "on_the_method": {"known_error": "In our only tests with gaps over 1 eV in r²SCAN, on three oxides and TiCoSb, whose gaps reach 2.2 eV, it fell short of all 14 measured coefficients, typically by a third."}}, "run_times": {"this_property": ["r²SCAN+SOC single point with band energies, 4 runs (8 atoms, 75 k-points): from 8 s (bands at 38 k-points) to 24 s (bands at 196 k-points) on 16 vCPUs (AMD EPYC), summing to 56 s.", "BoltzTraP2, band interpolation and Boltzmann transport (8 atoms, 14 bands, 369 irreducible k-points): 16 s on 4 vCPUs (Intel Xeon).", "BoltzTraP2, band interpolation and search for valleys (8 atoms, 14 bands, 369 irreducible k-points): 26 s on 4 vCPUs (Intel Xeon).", "Together these used 18 vCPU-minutes."]}}